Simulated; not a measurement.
{"formula": "LaInO3", "space_group": "P2_1/m", "property": "electric field gradients and quadrupole couplings", "method": {"name": "r²SCAN", "program": "dft", "known_error": "In our tests on 74 crystals, 83 quadrupole couplings of various elements lay typically 10% from the measured ones, and within 25% four times in five, though small ones can be far off."}, "notes": ["The gradients are for atoms at rest. Vzz is the tensor's principal value of largest size. A coupling is the size of eQVzz/h, for the isotope's tabulated quadrupole moment Q (Stone, IAEA, INDC(NDS)-0833, 2021). A site's number counts its element's sites in the structure's order.", "Spin–orbit coupling is left out, which can move the gradients at and beside In. In our tests it moved some heavy elements' by next to nothing, and Bi's in Bi₂Se₃ by over half.", "The remaining notes are on the crystal's structure and ground state.", "The gap in r²SCAN is typically 20 to 30% too narrow, by our tests."], "caution": "Some of these results are doubtful; see the notes after them.", "structure": {"cell": {"a": 6.135, "b": 4.114, "c": 6.7, "beta": 105.23}, "sites": [["La", "2e", 0.0231, 0.25, 0.2475], ["In", "2e", 0.4919, 0.25, 0.6941], ["O", "2e", 0.1468, 0.25, 0.6531], ["O", "2e", 0.4504, 0.25, 0.3567], ["O", "2e", 0.8125, 0.25, 0.9005]], "relaxed_in": "r²SCAN", "starting_structure": "a calculated one from the Alexandria database"}, "values": {"sites": {"La": {"Vzz_1e21_V_per_m2": 10.3, "asymmetry": 0.12, "isotope": "139La", "quadrupole_coupling_size_MHz": 51.1, "highest_NQR_line_MHz": 10.9}, "In": {"Vzz_1e21_V_per_m2": 15.2, "asymmetry": 0.59, "Vzz_axis": "at 69° to its shortest bond (to O)", "isotope": "115In", "quadrupole_coupling_size_MHz": 285, "highest_NQR_line_MHz": 46.1}, "O1": {"Vzz_1e21_V_per_m2": 6.55, "asymmetry": 0.03, "isotope": "17O", "quadrupole_coupling_size_MHz": 4.06, "highest_NQR_line_MHz": 1.22}, "O2": {"Vzz_1e21_V_per_m2": -4.08, "asymmetry": 0.87, "isotope": "17O", "quadrupole_coupling_size_MHz": 2.53, "highest_NQR_line_MHz": 0.683}, "O3": {"Vzz_1e21_V_per_m2": 5.1, "asymmetry": 0.22, "isotope": "17O", "quadrupole_coupling_size_MHz": 3.16, "highest_NQR_line_MHz": 0.938}}}, "ground_state": {"method": "r²SCAN", "program": "dft", "energy_above_hull_meV_per_atom": 82, "magnetic_order": "none"}, "notes_on_the_results": {"notes": ["By Löwdin's projections, In's p orbital along the axis of Vzz holds 0.36 electrons, and the two across it 0.42 each on average. These counts move charge from anions to cations, so they compare only between sites with like neighbours, and to about 0.03 electron. In our tests an imbalance of under 0.2 electron followed the gradient poorly.", "Where the asymmetry is near 1, Vzz's sign and axis say little.", "The remaining notes are on the crystal's structure and ground state.", "The crystal lies 82 meV per atom above another structure of this formula, a measured one (COD 2013696) in space group Pnma."]}, "run_times": {"this_property": ["r²SCAN single point with electric field gradients (10 atoms, 240 k-points): 12 s on 4 vCPUs (AMD EPYC).", "r²SCAN single point (10 atoms, 240 k-points): 19 s on 4 vCPUs (AMD EPYC).", "Together these used 2.1 vCPU-minutes."]}}